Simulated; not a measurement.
{"formula": "BaMnO3", "space_group": "P6_3mc", "property": "the optical frequencies, with the atoms that move in each", "method": {"name": "lattice dynamics at Γ, starting from the crystal as relaxed in PBE+U (U = 3.9 eV on Mn)", "program": "our DFT code", "run_in": "PBE+U", "as_run": ["Our DFT code calculated the vibrations at Γ by perturbation theory in PBE+U, for the relaxed crystal, in its magnetic order and averaged over that order's domains."], "in_general": "The harmonic frequencies at the zone centre of the primitive cell are calculated in the ground state's own method and magnetic order, for a metal or an insulator. They leave out the longitudinal shift, anharmonicity and the rest of the zone, so they can't show that a crystal is stable. Against 15 or more crystals' measurements, r²SCAN's and HSE06's highest frequency was typically 2 or 3% off, more if soft. Our DFT code gives the force constants, or VASP the forces on displaced atoms, from which our own scripts take them. The scripts impose the crystal's symmetry and the acoustic sum rule, and find the modes."}, "structure": {"cell": {"a": 5.775, "c": 4.96}, "sites": [["Ba", "2b", "1/3", "2/3", 0], ["Mn", "2a", 0, 0, 0.1826], ["O", "6c", 0.1477, 0.8523, 0.4304]], "relaxed_in": "PBE+U (U = 3.9 eV on Mn)", "starting_structure": "a calculated one from the Materials Project"}, "values": {"lowest_optical_vibration_at_Γ_in_cm⁻¹": 61, "highest_vibration_at_Γ_without_the_longitudinal_shift_in_cm⁻¹": 623}, "notes_on_the_results": {"notes": ["Our DFT code calculated the vibrations at Γ by perturbation theory in PBE+U, for the relaxed crystal, in its magnetic order and averaged over that order's domains.", "Optical vibrations at Γ in cm⁻¹, each with the element that has the largest share of its kinetic energy: 61 (43% Ba), 78 (100% Ba), 98 (100% O), 103 (×2, 100% Ba), 119 (×2, 43% Ba), 234 (100% O), 254 (×2, 93% Mn), 309 (×2, 99% O), 379 (×2, 89% O), 383 (54% O), 385 (×2, 94% O), 398 (×2, 100% O), 445 (63% Mn), 501 (×2, 100% O), 517 (100% O), 574 (×2, 61% O), 618 (63% O), 623 (100% O). In a polar crystal these are the transverse frequencies.", "Each element's frequency in cm⁻¹, if one of its atoms moved in every primitive cell, all in step, with the other atoms held, as a root mean square over sites and directions: Ba 84, Mn 358 and O 413. The root mean square of all the frequencies at Γ, with the three acoustic ones as zero, is 360 cm⁻¹."]}, "run_times": {"this_calculation": ["Our DFT code, PBE+U DFPT Γ-point phonons with their ground state (20 atoms, 48 k-points, spin-polarised): 15 min on 16 vCPUs (AMD EPYC)."]}}